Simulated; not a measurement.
{"formula": "In6GaSn5", "space_group": "Immm", "property": "Mössbauer parameters", "of": {"nucleus": "119Sn"}, "method": {"name": "r²SCAN", "program": "dft", "known_error": "In our tests its isomer shifts missed 27 measured ones by 0.12 mm/s on average, and its splittings were typically a quarter off, and too large for tin(II)."}, "notes": ["The parameters are for atoms at rest. Velocities are for the γ ray of 23.87 keV. The splitting has the sign of eQVzz, for the excited level's tabulated quadrupole moment Q of −132 mb (Stone, IAEA, INDC(NDS)-0833, 2021). A site's number counts its element's sites in the structure's order.", "The isomer shift is against CaSnO₃ or SnO₂, from the density at the nucleus by a straight line that is fitted to the measured shifts of 27 sites. How well it ranks similar crystals hasn't been tested.", "Spin–orbit coupling is left out, which can move the gradients at and beside In and Sn. In our tests it moved some heavy elements' by next to nothing, and Bi's in Bi₂Se₃ by over half.", "The remaining notes are on the crystal's structure and ground state.", "r²SCAN puts grey tin, the reference for Sn, about 0.1 eV per atom too far below white tin, the metal (against the real difference in Mehl et al., arXiv:2010.07168). So a metal's formation energy can be about 0.1 eV too high for each Sn atom, as our fit to measured intermetallics also finds, with a wide scatter. That changes its energy above the hull only where elemental Sn is a competing phase."], "caution": "Some of these results are doubtful; see the notes after them.", "values": {"sites": {"Sn1": {"isomer_shift_mm_per_s": 2.74, "quadrupole_splitting_mm_per_s": null}, "Sn2": {"isomer_shift_mm_per_s": 2.56, "quadrupole_splitting_mm_per_s": null}, "Sn3": {"isomer_shift_mm_per_s": 2.7, "quadrupole_splitting_mm_per_s": -0.26, "Vzz_1e21_V_per_m2": 3.11, "asymmetry": 0.38, "Vzz_axis": "along b"}}, "mean_isomer_shift_mm_per_s": 2.65}, "structure": {"cell": {"a": 4.418, "b": 8.6, "c": 16.888}, "sites": [["In", "4g", 0, 0.2178, 0], ["In", "8l", 0, 0.2942, 0.3503], ["Ga", "2b", 0, 0.5, 0.5], ["Sn", "2c", 0.5, 0.5, 0], ["Sn", "4i", 0, 0, 0.2349], ["Sn", "4j", 0.5, 0, 0.366]], "relaxed_in": "r²SCAN", "starting_structure": "a calculated one from the Alexandria database"}, "ground_state": {"method": "r²SCAN", "program": "dft", "energy_above_hull_meV_per_atom": 94, "magnetic_order": "none"}, "notes_on_the_results": {"notes": ["At Sn1 the quadrupole splitting comes out as 0.16 mm/s in size. That isn't given as a value, since a coarser mesh of k-points changes it by 0.06 mm/s.", "At Sn2 the quadrupole splitting comes out as 0.26 mm/s in size. That isn't given as a value, since a coarser mesh of k-points changes it by 0.08 mm/s.", "At Sn3, a coarser mesh of k-points changes the quadrupole splitting by 0.02 mm/s.", "By Löwdin's projections, Sn3's valence shell holds 1.56 s and 2.33 p electrons, of which the p orbital along the axis of Vzz holds 0.77 electrons, and the two across it 0.78 each on average. These counts move charge from anions to cations, so they compare only between sites with like neighbours, and to about 0.03 electron. In our tests an imbalance of under 0.2 electron followed the gradient poorly. In a few test crystals an s electron was worth about +3.6 mm/s of shift, and a p electron −0.4.", "The remaining notes are on the crystal's structure and ground state.", "The crystal's relaxation moved far from the starting structure."]}, "run_times": {"this_property": ["r²SCAN single point with electric field gradients, 2 runs (12 atoms): 12 s (288 k-points) and 16 s (648 k-points) on 16 vCPUs (AMD EPYC).", "r²SCAN single point (12 atoms, 288 k-points): 15 s on 16 vCPUs (AMD EPYC).", "Together these used 11 vCPU-minutes."]}}